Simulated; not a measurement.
{"formula": "Ca3(BO3)2", "space_group": "R-3c", "property": "Bader charges", "method": {"name": "r²SCAN, with Bader's analysis of the density", "program": "our DFT code", "known_error": "In our tests on over 100 crystals, our DFT code's and VASP's mean charges of an element differed by 0.01 e in the median, and by about 0.3 e at most, in perchlorates, where our DFT code's match a calculation with all the electrons."}, "notes": ["A Bader charge is not an oxidation state: in a salt it's usually smaller, and in an alloy it also counts how the atoms share the space.", "Our own script averages the atoms' charges, and gives any maximum of the density on a bond between two like atoms of a non-metal or metalloid to those atoms.", "The remaining notes are on the crystal's structure and ground state.", "The gap in r²SCAN is typically 20 to 30% too narrow, by our tests."], "caution": "The crystal's structure or ground state is in some doubt; see the notes after the results.", "structure": {"cell": {"a": 8.624, "c": 11.775}, "sites": [["Ca", "18e", 0.3586, 0, 0.25], ["B", "12c", 0, 0, 0.1175], ["O", "36f", 0.0131, 0.1663, 0.3849]], "relaxed_in": "r²SCAN", "starting_structure": "a measured one from the Crystallography Open Database"}, "values": {"mean_charges_e": {"Ca": 1.61, "B": 2.4, "O": -1.61}, "mean_basin_volumes_Å3": {"Ca": 11.6, "B": 1.5, "O": 14.8}}, "ground_state": {"method": "r²SCAN", "program": "our DFT code", "energy_above_hull_meV_per_atom": 0, "magnetic_order": "none"}, "notes_on_the_results": {"notes": ["The remaining notes are on the crystal's structure and ground state.", "Learned potentials relaxed some other structures of this formula and put them higher, and DFT didn't calculate them, so one may still be lower."]}, "run_times": {"this_property": ["Our DFT code, r²SCAN single point with Bader charges (22 atoms, 175 k-points): 12 s on 4 vCPUs (AMD EPYC)."]}}